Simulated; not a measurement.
{"formula": "Ce2UAs2N2", "space_group": "C2/m", "property": "electric field gradients and quadrupole couplings", "method": {"name": "r²SCAN", "program": "dft", "known_error": "In our tests on 74 crystals, none a known magnet or with a U, 83 quadrupole couplings lay typically 10% from the measured ones, but small ones can be far off, and in four salts with nearly degenerate d orbitals Fe's Mössbauer splittings were mostly 1.6 to 3 times too large."}, "notes": ["The gradients are for atoms at rest. Vzz is the tensor's principal value of largest size. A coupling is the size of eQVzz/h, for the isotope's tabulated quadrupole moment Q (Stone, IAEA, INDC(NDS)-0833, 2021).", "Spin–orbit coupling is left out, which can move the gradients at and beside Ce and U. In our tests it moved some heavy elements' by next to nothing, and Bi's in Bi₂Se₃ by over half.", "The gradients are those of the magnetic state, whose order, uneven filling of the orbitals or slight distortion can give a site a gradient or an asymmetry that the structure's symmetry forbids. Where it makes a site's atoms differ, the largest is given. An NQR line leaves out the hyperfine field of that order, which would split it.", "The remaining notes are on the crystal's structure and ground state.", "r²SCAN leaves the 4f electron of trivalent Ce at the Fermi level, which can make an insulator a metal. A partly filled 4f shell has several states in r²SCAN, and a calculation can end in one that is up to 0.1 eV per atom above the lowest.", "In our tests against measurement, r²SCAN bound U₂N₃ too strongly, by 0.12 to 0.15 eV per atom, though it had UN's formation energy right.", "DFT can miss strong correlation in the 5f bands of uranium, so the real states at the Fermi level may be quite different.", "r²SCAN can give a metal moments that are too large, or that the real one lacks, and can choose the wrong order."], "caution": "Some of these results are doubtful; see the notes after them.", "structure": {"cell": {"a": 11.833, "b": 4.043, "c": 7.117, "beta": 120.76}, "sites": [["Ce", "4i", 0.1876, 0, 0.7281], ["U", "2a", 0, 0, 0], ["As", "4i", 0.4391, 0, 0.6751], ["N", "4i", 0.1832, 0, 0.079]], "relaxed_in": "r²SCAN", "starting_structure": "a calculated one from the Alexandria database"}, "values": {"sites": {"Ce": {"Vzz_1e21_V_per_m2": null}, "U": {"Vzz_1e21_V_per_m2": null}, "As": {"Vzz_1e21_V_per_m2": 3.97, "asymmetry": 0.13, "Vzz_axis": "at 67° to its shortest bond (to U)", "isotope": "75As", "quadrupole_coupling_size_MHz": 29.8, "highest_NQR_line_MHz": 15.0}, "N": {"Vzz_1e21_V_per_m2": -0.86, "asymmetry": 0.42, "isotope": "14N", "quadrupole_coupling_size_MHz": 0.425, "highest_NQR_line_MHz": 0.364}}}, "ground_state": {"method": "r²SCAN", "program": "dft", "energy_above_hull_meV_per_atom": 34, "magnetic_order": "antiferromagnetic"}, "notes_on_the_results": {"notes": ["In 10²¹ V/m², Vzz comes out as +6.64 (asymmetry 0.11) at Ce and −10.4 (asymmetry 0.39) at U. That isn't given as a value, since the f shell may be partly filled, and this calculation can't be relied on for which of its orbitals are filled.", "By Löwdin's projections, As's p orbital along the axis of Vzz holds 1.24 electrons, and the two across it 1.28 each on average. These counts move charge from anions to cations, so they compare only between sites with like neighbours, and to about 0.03 electron. In our tests an imbalance of under 0.2 electron followed the gradient poorly.", "At N, a coarser mesh of k-points may change the gradient by up to a quarter, or by 0.04 × 10²¹ V/m² where it is small.", "The remaining notes are on the crystal's structure and ground state.", "Spin–orbit coupling takes the ground state's density of states at the Fermi level from 0.31 to 0.80 per eV per atom. So large a change may come from a sharp peak, and is then unreliable."]}, "run_times": {"this_property": ["r²SCAN single point with electric field gradients, 2 runs (28 atoms, spin-polarised): 10 min (200 k-points) and 13 min (96 k-points) on 16 vCPUs (Intel Xeon).", "r²SCAN single point (28 atoms, 144 k-points, spin-polarised): 11 min on 16 vCPUs (Intel Xeon).", "Together these used 9.2 vCPU-hours."]}}